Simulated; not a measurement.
{"formula": "FeCr2O4", "space_group": "Fd-3m", "property": "the elastic constants, and the bulk, shear and Young's moduli, in a hybrid", "method": {"name": "small strains in a hybrid, starting from the crystal as relaxed in B3LYP", "program": "dft", "run_in": "B3LYP", "in_general": "The crystal is strained slightly along each independent direction, in the hybrid that relaxed it and its own magnetic order. Each cell's atoms are relaxed on a coarse k-mesh, and r²SCAN's change of stress on a fine one corrects for that, except in a magnetic or correlated insulator, or where a strain nearly closes r²SCAN's gap. The moduli are Hill's means at 0 K. The DFT code relaxes the crystal and each strained cell's atoms, and gives the stresses. Our own scripts combine them and fit the constants."}, "caution": "Some of these results are doubtful; see the notes after them.", "structure": {"origin_choice": 2, "cell": {"a": 8.439}, "sites": [["Fe", "8a", 0.125, 0.125, 0.125], ["Cr", "16d", 0.5, 0.5, 0.5], ["O", "32e", 0.2628, 0.2628, 0.2628]], "relaxed_in": "B3LYP", "starting_structure": "a measured one from the Crystallography Open Database"}, "values": {"bulk_modulus_in_GPa": null, "shear_modulus_in_GPa": null, "Young's_modulus_in_GPa": null}, "notes_on_the_results": {"notes": ["There are no reliable elastic constants in B3LYP. A strained cell lies 0.7 meV per atom lower than it would if its stress were linear in the strain, so the stresses give no reliable elastic constants. That can happen where a strain lets an open shell's orbitals or spins settle into another state, or where the crystal is near an instability.", "A linear fit to the stresses all the same gives, in GPa, C₁₁ = 229, C₁₂ = 164, C₄₄ = 90.3 (atoms relaxed under strains of about 1%, averaged over magnetic domains). Hill's mean of those gives a bulk modulus of 185 GPa and a shear modulus of 60.2 GPa. These numbers may be far off, and don't count as results."]}, "run_times": {"this_calculation": ["B3LYP relaxation in a fixed cell for the elastic constants, 9 runs (28 atoms, 30 k-points, spin-polarised): from 31 min (7 steps) to 2.8 h (9 steps) on 16 vCPUs, summing to 15 h."]}}